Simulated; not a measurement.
{"material": "Pm-3m AuZn(111) on P-3m1 Ni₂In₃(0001)", "family": "joints between two conductors", "design": {"substrate": "Ni2In3", "film": "AuZn", "fit": 1}, "method": "One abrupt interface between two stoichiometric slabs in vacuum, at 0 K, with the film strained to the substrate. Indices are on the axes of each space group's standard setting. Each crystal was relaxed beforehand in r²SCAN+rVV10 in VASP. The learned potential PET-MAD ranked its faces and endings, and with D3 chose the arrangement, and but for magnetic metals and some other magnets set the film's thinning and inner displacements and each slab's far face, which DFT holds as they are. r²SCAN+rVV10 in our DFT code (PAW, 480 eV, dipole correction) relaxed up to 6 Å on each side of the interface, and the same atoms of each slab alone, for up to three pairs of endings. The values are those of the pair with the highest work of separation less the cost of its two cuts, which is the potential's less what the bare slabs gain in DFT.", "check_against_measurements": {"summary": "The works were compared with published values for 30 pairs. The 6 pairs of solid elements, whose values rest on estimated surface energies, were 0.27 J/m² off (root mean square), but the 24 of a metal on a carbide, nitride or boride, mostly measured as liquid drops and then raised by 28% (the median by which the solid metals' calculated surface energies exceed their liquids' measured surface tensions), were 1.3 J/m² too high on average, and their differences hardly beat predicting none (1.15 against 1.26 J/m²). The work functions of 41 faces, nearly all of elements, were 0.31 eV off, and 0.11 eV too low on average. Works between other compounds, and the distance, are unchecked. About a fifth of the library was added after this comparison: most of its magnets, ordered alloys and semimetals, every crystal of over 24 atoms, and those with Pr, Nd or a noble gas.", "properties": {"work of separation": {"bar": "missed, with an error in a change of 1.18 J/m², against a bar of 0.45 and 1.44 for predicting no change", "least_change_taken_as_resolved": "1.45 J/m²"}, "contact potential": {"bar": "missed, with an error in a change of 0.41 eV, against a bar of 0.30 and 0.82 for predicting no change", "least_change_taken_as_resolved": "0.45 eV"}}}, "warnings": ["Nothing tests how far the two crystals would react in time, or whether this interface could be grown. Other faces, endings or oxygen contents can give very different values."], "substrate": {"formula": "Ni2In3", "space_group": "P-3m1", "lattice_lengths_A": [4.377, 4.377, 5.264], "face": "(0001)", "cells_in_the_ending": 1, "outer_planes_before_relaxing": "In, Ni at 1.1 Å, In at 1.9 Å, Ni at 2.6 Å", "on_the_relaxed_bare_face": "each element's outermost atom lies at a depth of 0.0 Å for In and 1.1 Å for Ni", "bare_work_function_eV": 4.35}, "film": {"formula": "AuZn", "space_group": "Pm-3m", "lattice_lengths_A": [3.14, 3.14, 3.14], "face": "(111)", "cells_in_the_ending": 1, "outer_planes_before_relaxing": "Au, Zn at 0.9 Å, Au at 1.8 Å, Zn at 2.7 Å", "on_the_relaxed_bare_face": "each element's outermost atom lies at a depth of 0.0 Å for Au and 0.4 Å for Zn", "note": "The lattice lengths are the unstrained crystal's, and the bare levels the strained film's.", "bare_work_function_eV": 4.58}, "fit": "1 cell of AuZn(111) on 1 of Ni₂In₃(0001), with [1-10] along [11-20], in 16.6 Å² and 29 atoms; the film is strained by −1.4% and −1.4% in the plane and +1.7% along its normal", "values": {"work_of_separation_J_per_m2": 2.61, "shortest_distance_across_A": 2.61, "contact_potential_eV": 0.23}, "standard_errors": {"work_of_separation_J_per_m2": 0.03, "contact_potential_eV": 0.07, "shortest_distance_across_A": 0.05}, "definitions": {"work_of_separation_J_per_m2": "The energy to part the interface into two relaxed slabs, with the film still strained.", "shortest_distance_across_A": "The shortest distance between an atom of the substrate and one of the film.", "contact_potential_eV": "The film's work function less the substrate's, on the bare faces that join.", "standard_errors": "Rough allowances for tied endings, a field in a slab, charge in r²SCAN's bands or a semimetal's gap on the k-mesh. They aren't statistical, and leave out the method's own error."}, "search": ["the learned potential PET-MAD, with D3's dispersion, relaxed 32 placings of 2 pairs of endings, and has a work of separation of 2.62 J/m² for this one", "Ni₂In₃ ends, before relaxing and in one cell of its face, in In, Ni at 1.1 Å, In at 1.9 Å, Ni at 2.6 Å", "AuZn ends, before relaxing and in one cell of its face, in Au, Zn at 0.9 Å, Au at 1.8 Å, Zn at 2.7 Å"], "other_endings": ["in the same DFT with AuZn ending in Zn, Au at 0.9 Å, Zn at 1.8 Å, Au at 2.7 Å, which ranks 0.05 J/m² behind: contact potential +0.09 eV and work of separation 2.56 J/m², with a bare work function of 4.44 eV for AuZn and Zn–Ni nearest across (its joined cell's furthest atom, of Au, moved 0.17 Å)", "another pair of endings ties with the first, in this ranking or in the potential's alone, so its values could have come first"], "bonding": "shortest distance across 2.61 Å (Au–Ni, the film's atom first); contacts within 1.17 times their covalent radii and 0.7 Å of both atoms' shortest: Au–Ni 6.0 per nm² at 2.61 Å, Au–In 24.1 per nm² at 2.85–3.09 Å", "structure": {"cell_A": [[4.377, 0.0, 0.0], [-2.189, 3.791, 0.0], [0.0, 0.0, 40.32]], "symbols": "In Ni In Ni In In Ni In Ni In In Ni In Ni In Zn Au Zn Au Zn Au Zn Au Zn Au Zn Au Zn Au", "substrate_atoms": 15, "positions_from_the_learned_potential_A": [[0.01, 2.53, 6.52], [2.19, 1.26, 7.61], [-2.19, 3.79, 8.32], [0.0, 2.53, 9.18], [2.19, 1.26, 10.22], [-0.0, 2.53, 11.77], [2.19, 1.26, 12.89], [0.0, 0.0, 13.63], [-0.0, 2.53, 14.38], [2.19, 1.26, 15.49], [-0.0, 2.53, 17.0], [2.19, 1.26, 18.15], [-2.19, 3.79, 18.85], [0.0, 2.53, 19.53], [2.18, 1.27, 20.79], [2.17, 3.79, 33.8], [-0.02, 2.52, 33.19], [2.17, 1.26, 32.35], [2.17, 3.79, 31.11], [-0.02, 2.52, 30.36], [2.16, 1.26, 29.43], [2.17, 3.79, 28.48], [-0.02, 2.53, 27.56], [2.17, 1.26, 26.64], [2.17, 3.79, 25.76], [-0.01, 2.53, 24.85], [2.18, 1.27, 23.87], [4.37, 0.01, 23.04], [-0.0, 2.53, 22.17]], "relaxed_positions_A": [[0.01, 2.53, 6.52], [2.19, 1.26, 7.61], [-2.19, 3.79, 8.32], [0.0, 2.53, 9.18], [2.19, 1.26, 10.22], [0.0, 2.53, 11.77], [2.19, 1.26, 12.89], [0.0, 0.0, 13.63], [0.0, 2.53, 14.38], [2.19, 1.26, 15.49], [-0.0, 2.53, 17.01], [2.19, 1.26, 18.18], [-2.19, 3.79, 18.89], [0.01, 2.52, 19.56], [2.2, 1.26, 20.82], [2.2, 3.77, 33.85], [0.01, 2.51, 33.25], [2.2, 1.24, 32.41], [2.2, 3.77, 31.17], [0.01, 2.51, 30.41], [2.2, 1.24, 29.48], [2.2, 3.77, 28.53], [0.01, 2.51, 27.61], [2.19, 1.25, 26.67], [2.2, 3.78, 25.81], [0.01, 2.52, 24.89], [2.18, 1.27, 23.91], [4.36, 0.01, 23.06], [-0.02, 2.54, 22.17]], "largest_force_eV_per_A": 0.012}, "run_times": ["structure search with the learned potential PET-MAD and D3 (29 atoms): 102 s on 16 vCPUs (AMD EPYC).", "r²SCAN+rVV10 relaxation of a slab in our DFT code, 5 runs (14 to 29 atoms): 18 to 62 s each on 16 vCPUs (AMD EPYC, Intel Xeon).", "r²SCAN+rVV10 single point of a slab in our DFT code, 5 runs (14 to 29 atoms): 17 to 115 s each on 16 vCPUs (AMD EPYC, Intel Xeon)."]}